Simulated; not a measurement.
{"formula": "FeNiCu", "space_group": "Imm2", "property": "Bader charges", "method": {"name": "r²SCAN, with Bader's analysis of the density", "program": "our DFT code", "known_error": "In our tests on over 100 crystals, our DFT code's and VASP's mean charges of an element differed by 0.01 e in the median, and by about 0.3 e at most, in perchlorates, where our DFT code's match a calculation with all the electrons."}, "notes": ["A Bader charge is not an oxidation state: in a salt it's usually smaller, and in an alloy it also counts how the atoms share the space.", "Our own script averages the atoms' charges, and gives any maximum of the density on a bond between two like atoms of a non-metal or metalloid to those atoms.", "Electrons between the atoms, as in an electride, count as an atom's unless the density has a maximum there.", "The remaining notes are on the crystal's structure and ground state.", "r²SCAN puts the magnetic metals Cr, Fe and Co too low in energy beside many of their compounds, so one that has been made can seem unstable, most of all where that element is among its competing phases.", "r²SCAN can give a metal moments that are too large, or that the real one lacks, and can choose the wrong order."], "values": {"mean_charges_e": {"Fe": 0.39, "Ni": -0.24, "Cu": -0.15}, "mean_basin_volumes_Å3": {"Fe": 10.8, "Ni": 11.7, "Cu": 11.4}}, "structure": {"cell": {"a": 2.523, "b": 3.546, "c": 7.561}, "sites": [["Fe", "2a", 0, 0, 0], ["Ni", "2a", 0, 0, 0.3362], ["Cu", "2a", 0, 0, 0.6709]], "relaxed_in": "r²SCAN", "starting_structure": "a calculated one from the Alexandria database"}, "ground_state": {"method": "r²SCAN", "program": "our DFT code", "energy_above_hull_meV_per_atom": 69, "magnetic_order": "ferromagnetic"}, "run_times": {"this_property": ["Our DFT code, r²SCAN single point with Bader charges (3 atoms, 6,561 k-points, spin-polarised): 68 s on 16 vCPUs (Intel Xeon)."]}}